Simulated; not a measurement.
{"formula": "CuAl2CrTi2S8", "space_group": "Cm", "property": "altermagnetism and spin splitting", "method": {"name": "r²SCAN", "program": "dft", "known_error": "Its classing of a given order agreed with a second analysis for all 137 antiferromagnets in our tests, so it is as sure as the calculated order and structure."}, "notes": ["These values belong to the calculated collinear order, which may well not be the real one, and another order would have others.", "In the calculated order, spins are parallel out to 3.06 Å, and opposed in all of the Cr–Ti pairs at 3.30 Å and in half at 3.75 Å. The real crystal's pattern can be another.", "The remaining notes are on the crystal's structure and ground state.", "r²SCAN can give a metal moments that are too large, or that the real one lacks, and can choose the wrong order."], "caution": "The crystal's structure or ground state is in some doubt; see the notes after the results.", "structure": {"cell": {"a": 12.232, "b": 6.979, "c": 7.165, "beta": 124.82}, "sites": [["Cu", "2a", 0, 0, 0], ["Al", "2a", 0.2568, 0, 0.7612], ["Al", "2a", 0.6233, 0, 0.8801], ["Cr", "2a", 0.6273, 0, 0.3699], ["Ti", "4b", 0.3657, 0.2808, 0.3686], ["S", "2a", 0.3811, 0, 0.6169], ["S", "2a", 0.3822, 0, 0.1485], ["S", "2a", 0.8608, 0, 0.1102], ["S", "2a", 0.8636, 0, 0.6192], ["S", "4b", 0.1174, 0.2619, 0.6189], ["S", "4b", 0.1265, 0.2668, 0.1263]], "relaxed_in": "r²SCAN", "starting_structure": "a calculated one from the Materials Project"}, "values": {"is_altermagnet": false, "largest_spin_moment_within_a_sphere_μB": 2.63}, "ground_state": {"method": "r²SCAN", "program": "dft", "energy_above_hull_meV_per_atom": 28, "magnetic_order": "antiferromagnetic"}, "notes_on_the_results": {"notes": ["It isn't an altermagnet, since a translation takes one spin's atoms to the other's, which makes the two spins' bands the same at every k-point. None of the orders that were searched is one.", "The remaining notes are on the crystal's structure and ground state.", "The ground state's bands, in r²SCAN, touch or overlap only slightly, and that functional can close a real gap."]}}